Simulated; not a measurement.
{"formula": "Rh2O3", "space_group": "R-3c", "property": "the gap in a hybrid made for molecules, with unscreened exchange at long range", "method": {"name": "a long-range corrected hybrid, starting from the crystal as relaxed in r²SCAN", "program": "dft", "settings": {"hybrid": "LC-wPBE"}, "run_in": "LC-ωPBE", "as_run": ["The DFT code calculated the crystal as relaxed in r²SCAN, with no atom moved, in LC-ωPBE, which has no exact exchange at short range and 100% at long range, on PBE."], "in_general": "CAM-B3LYP (Yanai et al., 2004) and LC-ωPBE (Vydrov and Scuseria, 2006) lack a crystal's screening. Spin–orbit coupling and zero-point motion are left out. Allowing for those, in our tests CAM-B3LYP's gaps were 1 to 3 eV too wide in semiconductors and main-group oxides, and LC-ωPBE's 4 to 5, reaching 5 and 7 with partly filled d shells. CAM-B3LYP was within about 1 eV in alkali halides and alkaline-earth fluorides. The DFT code gives the levels and the moments. Our own scripts find the band edges, taking levels between the k-mesh's points from a like hybrid of shorter range."}, "notes": ["The DFT code calculated the crystal as relaxed in r²SCAN, with no atom moved, in LC-ωPBE, which has no exact exchange at short range and 100% at long range, on PBE."], "structure": {"cell": {"a": 5.139, "c": 13.879}, "sites": [["Rh", "12c", 0, 0, 0.151], ["O", "18e", 0.2998, 0, 0.25]], "relaxed_in": "r²SCAN", "starting_structure": "a calculated one from the Materials Project"}, "values": {"band_gap_by_LC-ωPBE_in_eV": 8.35}, "notes_on_the_results": {"notes": ["Band gap (LC-ωPBE): 8.35 eV, indirect, from a point near k = (0.14, 0.14, 0) to a point near k = (0, 0.43, 0.75). The least direct gap is 8.48 eV, at a point near k = (0, 0.22, 0.27). r²SCAN's own gap is 0.98 eV, from Γ to the zone-boundary point k = (0, 0.5, 1), and its least direct gap is 1.20 eV. Here k is in the reciprocal axes of the conventional cell."]}, "run_times": {"this_calculation": ["LC-ωPBE single point (10 atoms, 196 k-points): 20 s on 16 vCPUs (AMD EPYC).", "The DFT code, double-range-separated hybrid single point with band energies (10 atoms, 196 k-points, bands at 2 k-points): 71 s on 16 vCPUs (Intel Xeon).", "Together these used 24 vCPU-minutes."]}}